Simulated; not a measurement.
{"formula": "Cu2UO2(PO4)2", "space_group": "C2/m", "property": "vacancy", "of": {"defect": "U vacancy", "charge": 0}, "method": {"name": "r²SCAN supercell, relaxed in a fixed cell", "program": "dft", "known_error": "In 25 pure metals the vacancy's energy was 0.3 eV from the measured one on average and up to 1.1 eV off, and five vacancies other than O's in compounds with a gap were 0.2 to 1.1 eV too low; no alloy or metallic compound was checked, and of magnetic compounds only two oxides, whose O vacancies were 0.3 and 0.9 eV too high."}, "notes": ["It is in an antiferromagnetic supercell of 90 atoms that repeats every 10.1 Å.", "In the compound the chemical potential of U is at most its element's, and wherever it is lower, the vacancy costs less by as much.", "Only the neutral defect was calculated, though in a crystal with a gap a charged one may cost less.", "The values leave out spin–orbit coupling.", "The remaining notes are on the crystal's structure and ground state.", "r²SCAN can choose the wrong magnetic order, or give one to a crystal that really has none."], "caution": "Some of these results are doubtful; see the notes after them.", "values": {"formation_energy_with_its_atom_put_in_its_element_eV": 18.24, "the_same_with_no_atom_moved_eV": 23.23, "element_as": "α-U (space group Cmcm)", "change_of_net_moment_muB": 0.0}, "structure": {"cell": {"a": 14.124, "b": 5.775, "c": 5.036, "beta": 107.42}, "sites": [["Cu", "4e", 0.25, 0.25, 0], ["U", "2c", 0, 0, 0.5], ["P", "4i", 0.3502, 0, 0.5822], ["O", "4i", 0.0928, 0, 0.8365], ["O", "4i", 0.2796, 0, 0.276], ["O", "4i", 0.284, 0, 0.7806], ["O", "8j", 0.0878, 0.2815, 0.3671]], "relaxed_in": "r²SCAN", "starting_structure": "a calculated one from the Materials Project"}, "ground_state": {"method": "r²SCAN", "program": "dft", "energy_above_hull_meV_per_atom": 0, "magnetic_order": "antiferromagnetic"}, "notes_on_the_results": {"notes": ["Relaxing moves the nearest atoms: 2 O by 1.24 Å inwards. The distances that shorten by 0.4 Å or more, to under 3.6 Å, are 1 O–O from 3.61 to 1.14 Å and 4 O–O from 2.85 to 2.21 Å.", "The crystal's gap in r²SCAN is 1.76 eV, and the vacancy leaves 2.0 empty states in it, about 0.5 eV above the valence band. Further empty levels lie down to about 0.1 eV under the conduction band, and its filled levels lie up to about 0.1 eV above the valence band.", "Many real oxides, nitrides and halides trap a hole on one or two anions beside a cation's vacancy, and a functional without exact exchange tends to spread it. So such a vacancy's empty levels may lie much deeper in the gap, and nothing here shows that it is a shallow acceptor.", "A learned potential (PET-OMat) gave DFT its first guess. It also pushed the atoms around this vacancy to look for other minima, and the lowest that it reached in that way led DFT to the form that counts. Such a search can miss a still lower one. Eight further starting structures for DFT had a new bond or two between the vacancy's anions, or one anion moved into the empty site. Those gave no clearly lower form. Also relaxed: the same site from a starting structure with bonded anions, 0.69 eV higher (its largest move is O's 1.37 Å, its shortest new contact is O–O at 1.34 Å and its highest filled level lies about 0.5 eV above the valence band); the same site from a starting structure with bonded anions, 0.81 eV higher (its largest move is O's 1.38 Å, its shortest new contact is O–O at 1.33 Å and its highest filled level lies about 0.5 eV above the valence band); the same site from the undistorted crystal, 0.83 eV higher (its largest move is O's 1.37 Å, its shortest new contact is O–O at 1.33 Å and its highest filled level lies about 0.5 eV above the valence band); the same site from a starting structure with an anion in the empty site, 2.06 eV higher; the same site from a starting structure with bonded anions, 2.15 eV higher; the same site from a starting structure with bonded anions, 2.46 eV higher; the same site from a starting structure with bonded anions, 3.51 eV higher; the same site from a starting structure with an anion in the empty site, 3.70 eV higher.", "The remaining notes are on the crystal's structure and ground state.", "Without a U, the gap in r²SCAN of a compound with moments on an open d shell can be several times too narrow."]}, "run_times": {"this_property": ["The learned potential PET-OMat, relaxations of a supercell with a vacancy (89 atoms, 1 defect position): 5.9 min on 16 vCPUs (AMD EPYC).", "r²SCAN relaxation in a fixed cell, 12 runs (9 k-points, spin-polarised): from 60 s (90 atoms, 6 steps) to 38 min (89 atoms, 23 steps) on 16 vCPUs, summing to 1.8 h.", "r²SCAN single point, 6 runs (spin-polarised): from 7 s (30 atoms, 36 k-points) to 3.8 min (89 atoms, 9 k-points) on 16 vCPUs, summing to 11 min.", "Together these used 32 vCPU-hours.", "Its runs, timed or not, include those on the perfect crystal, but not any shared ones behind its element's energy."]}}